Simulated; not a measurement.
{"series": "Capture at the (+5/+4) level of defects on a site of O in rock-salt MgO", "what_changes": "the atom that is put in", "about": "These values are gathered from the members' own records, and the series may have further members that aren't given here. A pair of members is compared in the methods that have both. The methods disagree on it if two put it in opposite orders, each by more than any stated margin, and it's otherwise too close to tell if one is within that margin. Signs are counted likewise. A percentage is null where the mean size is within the margin. Agreement between methods doesn't show that they're right.", "quantities": [{"quantity": "the level above the valence band, in eV", "methods_and_checks": ["DFT, in supercells of 120 to 224 sites, with the screened hybrid HSE06, r²SCAN with 1/ε∞ of exact exchange (DD-r²SCAN), the middle-range hybrid HISS and plain r²SCAN. Each has its own band edges and its own curves, along the line between the two charges' minima. A small v is a vacancy. HSE06's levels passed their lab check, missing 55 measured ones, mostly in Si, Ge and GaN, by 0.13 eV on average (10% of the gap), while HISS's and r²SCAN's failed it. HSE06's differences within a host missed by 0.14 eV, nearly their own mean size, its only three in oxides were about 0.4 eV too shallow, and no gate oxide or silicon nitride was checked."], "members": [{"member": "C_O", "note": "+5 is never the stable charge. Its own record has further notes. In C_O(+5), C has left its site. In C_O(+4), C has left its site. It's outside the gap in r²SCAN.", "HSE06": 0.04, "DD-r²SCAN": 1.15, "HISS": 0.64, "r²SCAN": -0.83}, {"member": "P_O", "note": "+4 is never the stable charge. Its own record has further notes. In P_O(+5), P has left its site. In P_O(+4), P has left its site.", "HSE06": 2.09, "DD-r²SCAN": 3.16, "HISS": 2.73, "r²SCAN": 1.1}], "agreement": {"margin": 0.03, "all methods": {"on_each_member's_sign": {"agree": 1, "disagree": 1}, "on_each_pair's_order": {"agree": 1, "disagree": 0}}, "DD-r²SCAN against HSE06": {"on_each_member's_sign": {"agree": 2, "disagree": 0}, "on_each_pair's_order": {"agree": 1, "disagree": 0}, "mean_difference": 1.09, "mean_absolute_difference_as_percent_of_the_mean_size": 102.3, "mean_absolute_difference_in_changes_between_members_as_percent_of_their_mean_size": 2.0}, "HISS against HSE06": {"on_each_member's_sign": {"agree": 2, "disagree": 0}, "on_each_pair's_order": {"agree": 1, "disagree": 0}, "mean_difference": 0.62, "mean_absolute_difference_as_percent_of_the_mean_size": 58.2, "mean_absolute_difference_in_changes_between_members_as_percent_of_their_mean_size": 2.0}, "r²SCAN against HSE06": {"on_each_member's_sign": {"agree": 1, "disagree": 1}, "on_each_pair's_order": {"agree": 1, "disagree": 0}, "mean_difference": -0.93, "mean_absolute_difference_as_percent_of_the_mean_size": 87.3, "mean_absolute_difference_in_changes_between_members_as_percent_of_their_mean_size": 5.9}}}, {"quantity": "the mean of the two charges' relaxation energies, in eV", "methods_and_checks": ["DFT, in supercells of 120 to 224 sites, with the screened hybrid HSE06, r²SCAN with 1/ε∞ of exact exchange (DD-r²SCAN), the middle-range hybrid HISS and plain r²SCAN. Each has its own band edges and its own curves, along the line between the two charges' minima. A small v is a vacancy. These missed their lab check: 20 in HSE06, mostly in GaN, were too large by 0.17 eV on average (53% of their mean), as an offset and not a factor, though changes within a host were good to 28%."], "members": [{"member": "C_O", "note": "+5 is never the stable charge. Its own record has further notes. In C_O(+5), C has left its site. In C_O(+4), C has left its site. r²SCAN's rests on an extended curve.", "HSE06": 1.7, "DD-r²SCAN": 1.85, "HISS": 1.87, "r²SCAN": 1.63}, {"member": "P_O", "note": "+4 is never the stable charge. Its own record has further notes. In P_O(+5), P has left its site. In P_O(+4), P has left its site.", "HSE06": 2.66, "DD-r²SCAN": 2.88, "HISS": 2.9, "r²SCAN": 2.48}], "agreement": {"margin": 0.03, "all methods": {"on_each_member's_sign": {"agree": 2, "disagree": 0}, "on_each_pair's_order": {"agree": 1, "disagree": 0}}, "DD-r²SCAN against HSE06": {"on_each_member's_sign": {"agree": 2, "disagree": 0}, "on_each_pair's_order": {"agree": 1, "disagree": 0}, "mean_difference": 0.185, "mean_absolute_difference_as_percent_of_the_mean_size": 8.5, "mean_absolute_difference_in_changes_between_members_as_percent_of_their_mean_size": 7.3}, "HISS against HSE06": {"on_each_member's_sign": {"agree": 2, "disagree": 0}, "on_each_pair's_order": {"agree": 1, "disagree": 0}, "mean_difference": 0.205, "mean_absolute_difference_as_percent_of_the_mean_size": 9.4, "mean_absolute_difference_in_changes_between_members_as_percent_of_their_mean_size": 7.3}, "r²SCAN against HSE06": {"on_each_member's_sign": {"agree": 2, "disagree": 0}, "on_each_pair's_order": {"agree": 1, "disagree": 0}, "mean_difference": -0.125, "mean_absolute_difference_as_percent_of_the_mean_size": 5.7, "mean_absolute_difference_in_changes_between_members_as_percent_of_their_mean_size": 11.5}}}, {"quantity": "the classical barrier to capturing a hole, in eV, where the level is in the gap and the curves give one under 2.5", "methods_and_checks": ["DFT, in supercells of 120 to 224 sites, with the screened hybrid HSE06, r²SCAN with 1/ε∞ of exact exchange (DD-r²SCAN), the middle-range hybrid HISS and plain r²SCAN. Each has its own band edges and its own curves, along the line between the two charges' minima. A small v is a vacancy. These missed their lab check: half of 16 in HSE06 were 0.12 to 2.3 eV where the measured activation energy is under 0.09, so a high one doesn't show that the real capture is slow."], "members": [{"member": "C_O", "note": "+5 is never the stable charge. Its own record has further notes. In C_O(+5), C has left its site. In C_O(+4), C has left its site.", "DD-r²SCAN": 0.07}, {"member": "P_O", "note": "+4 is never the stable charge. Its own record has further notes. In P_O(+5), P has left its site. In P_O(+4), P has left its site.", "HSE06": 0.27, "DD-r²SCAN": 0.04, "HISS": 0.16, "r²SCAN": 0.56}]}]}